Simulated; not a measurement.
{"formula": "Ni2Se3O8", "space_group": "C2/c", "property": "band gap and magnetic moments under pressure", "method": {"name": "r²SCAN+U (U = 2.4 eV on Ni), from cells of slightly less and more volume with the shape and atoms relaxed, at 0 K", "program": "dft", "known_error": "In our tests of r²SCAN on nine mostly stiff crystals without moments, the gap's dE/d ln V was on average 1.0 eV from the measured one and its dE/dP 7 meV per GPa, though a soft crystal's error per GPa can be many times that, and those tests say nothing of a magnet's slopes."}, "notes": ["The remaining notes are on the crystal's structure and ground state.", "In our tests on oxides of divalent Mn or Ni, the gap in r²SCAN with a U was mostly too narrow, by up to 1.8 eV.", "r²SCAN+U can choose the wrong magnetic order, or give one to a crystal that really has none."], "caution": "Some of these results are doubtful; see the notes after them.", "structure": {"cell": {"a": 12.41, "b": 5.223, "c": 11.421, "beta": 100.78}, "sites": [["Ni", "8f", 0.2379, 0.156, 0.3588], ["Se", "4e", 0, 0.8681, 0.25], ["Se", "8f", 0.1463, 0.1379, 0.068], ["O", "8f", 0.0781, 0.066, 0.3454], ["O", "8f", 0.1115, 0.1485, 0.6326], ["O", "8f", 0.2034, 0.3111, 0.1915], ["O", "8f", 0.2374, 0.4941, 0.4649]], "relaxed_in": "r²SCAN+U (U = 2.4 eV on Ni)", "starting_structure": "a guess, made by putting other elements into another crystal's structure, and relaxing or resizing it with learned potentials"}, "values": {"gap_slope_with_pressure_meV_per_GPa": 3.3, "gap_slope_with_log_volume_eV": -0.16, "least_direct_gap_slope_with_log_volume_eV": -0.16, "log_moment_slope_with_log_volume": 0.02, "hydrostatic_bulk_modulus_GPa": 48.7}, "ground_state": {"method": "r²SCAN+U", "program": "dft", "energy_above_hull_meV_per_atom": 20, "band_gap_eV": 3.59, "magnetic_order": "antiferromagnetic"}, "notes_on_the_results": {"notes": ["With 2% less and more volume (steps of 0.02 in ln V), and the shape and atoms relaxed, in the same magnetic order, the pressure changes by +1.02 and −0.93 GPa, which is a bulk modulus of 48.7 GPa. Each 1% of volume changes a by 0.39%, b by 0.32% and c by 0.28%, and the angles too.", "The r²SCAN+U gap changes by +1 meV when squeezed and by −6 meV when stretched, so dE/d ln V is −0.16 eV and dE/dP is 3.3 meV per GPa. The two sides differ, so that slope is rough.", "The gap stays direct, so the least direct gap has nearly the same slope.", "The integral of the spin density's size, which is 0.30 μB per atom, changes by −0.04% when squeezed and by +0.04% when stretched, so d ln m/d ln V is 0.02.", "A slope of under 1 eV in the volume is within the method's error, so even its sign is unsure."]}, "run_times": {"this_property": ["r²SCAN+U relaxation in a fixed cell, 7 runs (52 atoms, 60 k-points, spin-polarised): from 76 s (5 steps) to 3.6 min (6 steps) on 16 vCPUs, summing to 14 min.", "r²SCAN+U single point with band energies, 3 runs (52 atoms, 60 k-points, bands at 49 k-points, spin-polarised): 70 s to 2.2 min each on 16 vCPUs, summing to 5.3 min.", "Together these used 5.1 vCPU-hours."]}}